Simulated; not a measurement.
{"formula": "Sc2Pt2GaAl3", "space_group": "Cm", "property": "orbital make-up of the electronic states", "method": {"name": "r²SCAN, with Löwdin's projections of the states", "program": "our DFT code", "known_error": "In our tests on 61 crystals, our DFT code and VASP agreed within 0.05 eV on a centre and 1 point on a share nine times in ten, but another choice of orbitals often changes a share by 10 to 60% of itself, and typically moves a centre by 0.1 eV, or by 0.3 for an early metal's d and 0.7 for a metal's p."}, "notes": ["Our DFT code projects the states on free atoms' orbitals, made orthogonal by Löwdin's method, and our own script averages over energy, so counts and shares are approximate.", "A shell's centre is the mean energy of the middle 80% of its filled states, over all its element's atoms, and its marks are the means around their 10% and 90% points. Its count includes its share of the bonds, so a formally empty shell has one too.", "Energies are from the Fermi level, and states are counted down to −12 eV, or −17 for Sc 3d, Ga 4s, Ga 4p and Al 3p. A shell may have gaps between its marks, so its centre is a mean and needn't be a level. Weight in a distant band can pull a mark far out, and the centre too.", "Densities of states are of both spins, and are converged to about 5%, except beside narrow peaks and in dips. Those at the Fermi level are averaged over about 0.1 eV, so beside a steep edge they take in its tail.", "The rest of the states lies in shells that aren't named, such as most elements' outer s, or in no orbital, as between the atoms. Most metals' empty p shells aren't projected on, so their neighbours' counts and shares take in part of that weight.", "The d shell of Sc is wide enough to take in part of the neighbours' states, so its weight in the filled states and at the Fermi level can be too high.", "These states are calculated without spin–orbit coupling, which would split Pt 5d."], "structure": {"cell": {"a": 9.753, "b": 4.172, "c": 6.749, "beta": 90.29}, "sites": [["Sc", "2a", 0, 0, 0], ["Sc", "2a", 0.1499, 0, 0.5045], ["Pt", "2a", 0.2812, 0, 0.0009], ["Pt", "2a", 0.8652, 0, 0.5024], ["Ga", "2a", 0.4467, 0, 0.7057], ["Al", "2a", 0.434, 0, 0.3057], ["Al", "2a", 0.7141, 0, 0.202], ["Al", "2a", 0.7146, 0, 0.8036]], "relaxed_in": "r²SCAN", "starting_structure": "a calculated one from the Open Quantum Materials Database"}, "values": {"filled_shells": {"Sc 3d": {"electrons_per_atom": 1.8, "centre_eV": -2.07, "lower_mark_eV": -5.8, "upper_mark_eV": -0.2}, "Pt 5d": {"electrons_per_atom": 9.0, "centre_eV": -4.19, "lower_mark_eV": -5.6, "upper_mark_eV": -2.5}, "Ga 4s": {"electrons_per_atom": 1.1, "centre_eV": -6.95, "lower_mark_eV": -9.4, "upper_mark_eV": -2.1}, "Ga 4p": {"electrons_per_atom": 2.5, "centre_eV": -3.28, "lower_mark_eV": -7.0, "upper_mark_eV": -0.6}, "Al 3p": {"electrons_per_atom": 2.3, "centre_eV": -3.38, "lower_mark_eV": -7.4, "upper_mark_eV": -0.6}}, "states_at_the_fermi_level_per_eV_per_atom": 0.36, "mean_states_per_eV_per_atom_in_ranges_from_the_fermi_level": {"−1.5 to 0 eV": 0.52, "−0.3 to 0 eV": 0.46, "0 to 0.3 eV": 0.3, "0 to 1.5 eV": 0.44}, "shares_at_the_fermi_level_percent": {"Sc 3d": 46, "Al 3p": 25, "Pt 5d": 10, "Ga 4p": 8, "Ga 4s": 1, "the rest": 10}, "states_at_the_fermi_level_per_eV_per_atom_of_its_element": {"Sc 3d": 0.66, "Pt 5d": 0.14, "Ga 4s": 0.019, "Ga 4p": 0.24, "Al 3p": 0.24}}, "ground_state": {"method": "r²SCAN", "program": "our DFT code", "energy_above_hull_meV_per_atom": 25, "magnetic_order": "none"}, "notes_on_the_results": {"notes": ["Within 1.5 eV of the Fermi level the density of states, per eV and atom and averaged over about 0.1 eV, is highest (0.96) at +1.30 eV. Within 1.5 eV of the Fermi level it is lowest (0.21) at +0.60 eV."]}, "run_times": {"this_property": ["Our DFT code, r²SCAN single point with density of states (8 atoms, 486 k-points, 2,890-point k-mesh for the density of states): 54 s on 16 vCPUs (AMD EPYC)."]}}